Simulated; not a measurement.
{"formula": "Mg3SeS2", "space_group": "Immm", "property": "point defect", "of": {"defect": "interstitial Se"}, "method": {"name": "r²SCAN supercell at one k-point, searched from several starting structures in PBEsol, corrected for its size, and set against HSE06's band edges", "program": "VASP 6.6.1, with our DFT code for the band edges and the permittivity, and pydefect 0.10.1 for the correction", "known_error": "This sort of defect wasn't checked systematically, but donors' levels deeper than 0.1 eV were 0.4 eV from measured ones on average, and anion vacancies' 0.6 eV; formation energies were 0.5 eV off for Schottky and Frenkel pairs, nearly all in halides, and a like calculation of neutral oxygen vacancies was 0.8 eV off."}, "notes": ["Charges from +2 to −2 were calculated, in a supercell of 54 atoms whose images lie 11.2 Å apart. There, at one mean-value k-point, away from Γ, VASP relaxed 40 defect structures with PBEsol, and then, with r²SCAN, the best at each charge that the defect held. A relaxation stops, often at its first step in the second functional, once it is predicted to gain under 4 meV more in the first or 8 meV in the second, and that gain is counted. One that runs out of steps may have up to 50 meV left. The size correction (after Kumagai and Oba) uses a static permittivity of 15.5 to 17.0 by axis.", "Aligned by the mean electrostatic potential, HSE06's valence-band top lies 0.37 eV below r²SCAN's, and its conduction-band bottom 0.08 eV below r²SCAN's, whose gap is 2.93 eV with the supercell's settings. Unless it is said below, a deep level stays put while those edges move, so its depth changes by that edge's shift.", "The remaining notes are on the crystal's structure and ground state.", "The gap in r²SCAN is typically 20 to 30% too narrow, by our tests."], "caution": "Some of these results are doubtful; see the notes after them.", "values": {"host_band_gap_eV": 3.22, "stable_charges": [2, 1, 0], "transition_levels": [{"charges": "+2/+1", "above_valence_band_eV": 0.1, "below_conduction_band_eV": 3.12}, {"charges": "+1/0", "above_valence_band_eV": 0.69, "below_conduction_band_eV": 2.53}], "formation_energy_with_fermi_level_at_valence_band_top_eV": {"+2": 1.73, "+1": 1.82, "0": 2.52}, "formation_energy_with_fermi_level_in_mid_gap_eV": 2.52, "growth_for_these_energies": {"favours_the_defect": "most", "chemical_potentials_from_elements_at_0_K_eV": {"Se": -0.03}, "in_equilibrium_with": ["the phases into which the crystal would decompose, in its place", "solid MgSe from the Materials Project", "solid MgSe₂ from the Materials Project"]}, "opposite_growth": {"chemical_potentials_from_elements_at_0_K_eV": {"Se": -2.95}, "in_equilibrium_with": ["the phases into which the crystal would decompose, in its place", "elemental Mg", "solid MgSe from the Materials Project"], "adds_to_formation_energy_eV": 2.91}, "unpaired_electrons": {"+2": 0, "+1": 1, "0": 0}, "capture_of_a_carrier": {"charge_before": 1, "captures": "electron", "zero_phonon_line_eV": 2.53, "relaxation_energy_eV": 0.47, "mean_phonon_energy_meV": 39, "huang_rhys_factor": null, "classical_barrier_to_nonradiative_capture_eV": null, "emission_peak_if_radiative_eV": 2.06, "emission_width_at_300_K_eV": 0.4}}, "structure": {"cell": {"a": 3.74, "b": 5.302, "c": 11.236}, "sites": [["Mg", "2a", 0, 0, 0], ["Mg", "4i", 0, 0, 0.3254], ["Se", "2d", 0.5, 0, 0.5], ["S", "4j", 0.5, 0, 0.1665]], "relaxed_in": "r²SCAN", "starting_structure": "a calculated one from the Alexandria database"}, "ground_state": {"method": "r²SCAN", "program": "our DFT code", "energy_above_hull_meV_per_atom": 15, "magnetic_order": "none"}, "notes_on_the_results": {"notes": ["At a charge of 0, it has 6 Mg at 2.62 to 2.92 Å and 1 S at 2.83 Å, and one S atom has moved 2.7 Å away from it. At a charge of +1, with one unpaired electron and 62% of the atoms' spin on two S, it has 6 Mg at 2.63 to 2.93 Å and 1 S at 2.84 Å, and one S atom has moved 2.7 Å away from it. At a charge of +2, it has 1 S at 2.37 Å, 2 Se at 2.45 to 2.55 Å and 2 Mg at 2.46 to 2.62 Å, and one Mg atom has moved 0.9 Å away from it.", "These energies put the crystal 15 meV per atom above its competing phases of other formulas, which is within the functional's error, so it is taken as level with them, which narrows the chemical potentials' range or fixes them. From its element at 0 K, whatever else that would form, it costs 0.03 eV less.", "At a charge of +1 the defect can capture an electron from the conduction-band bottom, which frees 2.53 eV. The atoms then move, and give 0.47 eV to phonons, so the emission peaks at 2.06 eV. Of that relaxation, 0.22 eV is the correction for the cell's size, mostly for the ions' polarisation beyond it. The motion and its forces are only those within the cell. By the forces that set off that motion, the phonons' mean energy is 39 meV. That makes the band 0.32 eV wide at half its height in the cold, and 0.40 eV at 300 K. The classical barrier to capture and the Huang–Rhys factor are too sensitive to the small forces that were left on the initial structure to be given. Any error in HSE06's gap passes into these energies. Stiff modes rule the phonons' mean energy, so a Huang–Rhys factor made from it would be a lower bound. In our tests in GaN, this method's emission peaks were 0.15 to 0.9 eV too low.", "That near the valence-band top, and at so high a charge, (+2/+1) may not lie in the gap at all, given the error of the correction for the cell's size. At charges of +2, 0 and −2, 13 of the structures began with this Se exchanged with a nearby S. Low-lying results were relaxed at neighbouring charges too. The promising ones were relaxed with r²SCAN too, and were to count only where they lay over 0.05 eV below the best other structure. In VASP's runs with r²SCAN, those led to a lower structure than the rest of the search did, by 0.38 eV at −2. At −2 this Se has taken the place of one S, and lies 0.36 Å from that site. So the defect is there really Se on S's site, with an interstitial S 2.89 Å away. At −2 that S has 4 Mg at 2.31 to 2.39 Å, 2 S at 2.72 to 2.81 Å and 1 Se at 2.79 Å. No barrier between the forms was calculated, so a higher one may persist, with other levels. Not every stable charge has that form, and a level between two forms holds only in equilibrium, since the atoms have to change places. At +1 two structures with this Se on S's site are about equally low, so which of them the defect takes is uncertain. At 0 two structures with this Se on S's site are about equally low, so which of them the defect takes is uncertain. Once this Se has the site of one S, and that atom lies about 4.1 Å away or more, the two are taken as separate defects, and aren't counted here. Those may together cost less.", "Where this defect's charge is −2, an atom has left its site, or a carrier lies some way off, so the defect has no clear centre. The size correction's point charge is then put at whichever of several places, among the defect's parts, makes the correction largest. One point charge describes so extended a defect only roughly, so that energy and its levels are less sure.", "With the Fermi level at the valence-band top, the formation energy is 7.13 eV at a charge of −1 and 10.50 eV at −2. By these runs those charges are never stable, and in a larger cell the defect may not keep them.", "The level (+2/+1) lies inside r²SCAN's own valence band, and would leave the gap if it moved with that edge to HSE06's. Each charge's spin was chosen at a k-point that splits degenerate levels, and in PBEsol unless another came close there, so a higher one may be the true one. Only its likeliest places were calculated, so a lower one may have been missed. At a charge of 0 and +1 it has pushed one S so far that it may have taken that atom's site, and left that atom as the interstitial. The two may then cost less apart. Only the nearest neighbours are listed, so longer bonds may be left out. HSE06 often makes so wide a gap too narrow, by a few tenths of an eV or, in the widest, by over 2 eV, so levels may lie further from one edge or both than is given, and one just inside the true gap may be missed. The edges' error also passes into the formation energies of charged states, and of those with a shallow or localised carrier.", "Any figure here that rests on the energy at a charge of −2 may be only rough. The size correction takes the defect for one point charge, which fits at least one of its states there poorly."]}, "run_times": {"this_property": ["Our DFT code, r²SCAN single point (6 atoms, 72 k-points): 7 s on 4 vCPUs (AMD EPYC).", "Our DFT code, HSE06 single point with band energies (6 atoms, 72 k-points, bands at 1 k-point): 22 s on 16 vCPUs (AMD EPYC).", "Our DFT code, r²SCAN single point with band energies (6 atoms, 243 k-points, bands at 4 k-points): 10 s on 4 vCPUs (AMD EPYC).", "Our DFT code, r²SCAN DFPT Γ-point phonons, permittivity and Born charges with their ground state (6 atoms, 135 k-points, further k-points of its own for the field's response): 13 s on 16 vCPUs (AMD EPYC).", "pydefect, finite-size charge corrections, 35 runs: 2 to 4 s each on 4 vCPUs, summing to 83 s.", "Its runs, timed or not, include those on the perfect crystal, and any on an element, but not those behind its hull of competing phases."]}}